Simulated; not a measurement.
{"formula": "MnCoAl5", "space_group": "P4/mmm", "property": "magnetocrystalline anisotropy and orbital moments", "method": {"name": "r²SCAN with spin–orbit coupling, in the projected form, by second variation, summed by tetrahedra", "program": "dft", "known_error": "On 20 ferromagnetic metals in our tests, given their measured structures and orders, it had the measured easy direction for 16 and the anisotropy constant within a factor of two for 10, but another order can reverse its sign. r²SCAN has no unique form for spins that can tilt. On 60 random magnets with small cells, in the DFT code but with smearing, older PAW data and coarser k-meshes, the spin–orbit part in its multicollinear form, which we trust less, differed from the projected form's by a median of 21%, and had the other sign for 6. In the projected form, second variation came within 10% of self-consistent runs for 56 of the 58 of those that had both."}, "notes": ["These values belong to the calculated collinear order, which may well not be the real one, and another order would have others.", "The anisotropy is for 0 K, and includes the dipolar energy. We haven't tested the orbital moments against measurements.", "An element's sites are numbered as they come in the structure.", "The remaining notes are on the crystal's structure and ground state.", "r²SCAN puts the magnetic metals Cr, Fe and Co too low in energy beside many of their compounds, so one that has been made can seem unstable, most of all where that element is among its competing phases.", "r²SCAN can give a metal moments that are too large, or that the real one lacks, and can choose the wrong order."], "caution": "The crystal's structure or ground state is in some doubt; see the notes after the results.", "structure": {"cell": {"a": 4.019, "c": 6.384}, "sites": [["Mn", "1a", 0, 0, 0], ["Co", "1b", 0, 0, 0.5], ["Al", "1c", 0.5, 0.5, 0], ["Al", "4i", 0, 0.5, 0.295]], "relaxed_in": "r²SCAN", "starting_structure": "a calculated one from the Alexandria database"}, "values": {"anisotropy_constant_MJ_per_m3": -0.13, "anisotropy_energy_meV_per_magnetic_atom": -0.084, "easy_plane_at_right_angles_to": "c", "direction_is_clear_of_the_k_point_error": true, "field_that_turns_it_out_of_the_plane_T": 0.85, "spin_magnetisation_T": 0.39, "orbital_moments_μB": {"spins along c": {"Mn": 0.015, "Co": 0.01}, "spins along a": {"Mn": 0.013, "Co": 0.007}}}, "ground_state": {"method": "r²SCAN", "program": "dft", "energy_above_hull_meV_per_atom": 47, "magnetic_order": "ferromagnetic", "kind_of_order_is_decided_in_this_method": false}, "notes_on_the_results": {"notes": ["Spin–orbit coupling is added to the collinear state by second variation. In r²SCAN the spin moments within atomic spheres are Mn 3.48, Co 0.19, Al1 −0.04, Al2 −0.03 μB.", "The spins lie in the plane at right angles to c. Along c they cost 0.084 meV per magnetic atom more, so K = −0.131 MJ/m³, to within about 0.007 from the k-points and how they are summed.", "In meV per magnetic atom, the energy along a less that along c is made of −0.062 from spin–orbit coupling in second variation with smearing, −0.002 from removing the smearing and −0.020 from the dipolar fields between the atoms (without a sample's shape). Half the change in each element's spin–orbit energy is Mn −0.056, Co −0.013, Al +0.008. That splits what two elements cause together equally between them, and would add up to the first part if second order were exact.", "Orbital moments are means over a site's atoms, projected on orthogonalised (Löwdin) atomic orbitals, in second variation, and positive where parallel to the atom's spin.", "As a magnet it has no easy axis, and so no magnetic hardness.", "The dipolar part is summed over the spin density of the run without spin–orbit coupling. It leaves out each atom's field on itself, taking an atom to be all the points that lie nearest to it. With touching spheres as the atoms, it would be −0.022 meV per magnetic atom, in place of −0.020.", "In its projected form, r²SCAN sees the spin density only along the direction that is being tested, so a tilt of the spins away from that direction has no exchange field.", "The finest k-mesh has 3,456 points. The directions' energies are summed on it by tetrahedra, which have no smearing but converge more slowly with the k-mesh. The density, the spin and orbital moments and the elements' shares have a Gaussian smearing of 0.1 eV. The PAW data and the cutoff, of 561 eV, are the defaults of the DFT code.", "The remaining notes are on the crystal's structure and ground state.", "The magnetic order is undecided, since the lowest states are too close to rank with confidence."]}, "run_times": {"this_property": ["r²SCAN single point (7 atoms, 432 k-points, spin-polarised): 25 s on 4 vCPUs (Intel Xeon).", "NumPy and SciPy, dipolar sum over the spin density: 16 s on 4 vCPUs (Intel Xeon).", "r²SCAN single point with force-theorem magnetic anisotropy, continued from the converged state (7 atoms, 432 k-points, 3,456-point k-mesh for the non-self-consistent bands, spin-polarised): 2.3 min on 4 vCPUs (Intel Xeon).", "Together these used 12 vCPU-minutes."]}}